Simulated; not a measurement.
{"formula": "HfRhPtAu", "space_group": "I-4m2", "property": "electric field gradients and quadrupole couplings", "method": {"name": "r²SCAN", "program": "dft", "known_error": "These runs use's own PAW data, which differ from the ground state's."}, "notes": ["The gradients are for atoms at rest. Vzz is the tensor's principal value of largest size. A coupling is the size of eQVzz/h, for the isotope's tabulated quadrupole moment Q (Stone, IAEA, INDC(NDS)-0833, 2021).", "Spin–orbit coupling is left out, which can move the gradients at and beside Hf, Pt and Au. In our tests it moved some heavy elements' by next to nothing, and Bi's in Bi₂Se₃ by over half.", "We haven't compared a gradient at Pt with measurement, so the known error doesn't cover it."], "caution": "Some of these results are doubtful; see the notes after them.", "values": {"sites": {"Hf": {"Vzz_1e21_V_per_m2": -9.61, "asymmetry": 0.0, "isotope": "177Hf", "quadrupole_coupling_size_MHz": 783, "highest_NQR_line_MHz": 168}, "Rh": {"Vzz_1e21_V_per_m2": 5.7, "asymmetry": 0.0}, "Pt": {"Vzz_1e21_V_per_m2": 15.3, "asymmetry": 0.0}, "Au": {"Vzz_1e21_V_per_m2": -20.9, "asymmetry": 0.0, "Vzz_axis": "along c", "isotope": "197Au", "quadrupole_coupling_size_MHz": 276, "highest_NQR_line_MHz": 138}}}, "structure": {"cell": {"a": 4.106, "c": 7.762}, "sites": [["Hf", "2a", 0, 0, 0], ["Rh", "2c", 0, 0.5, 0.25], ["Pt", "2d", 0, 0.5, 0.75], ["Au", "2b", 0, 0, 0.5]], "relaxed_in": "r²SCAN", "starting_structure": "a calculated one from the Alexandria database"}, "ground_state": {"method": "r²SCAN", "program": "dft", "energy_above_hull_meV_per_atom": 53, "magnetic_order": "none"}, "notes_on_the_results": {"notes": ["By Löwdin's projections in the DFT code, Au's d orbitals hold 9.58 electrons, and dxy + dx²−y² − (dxz + dyz)/2 − dz² is −0.05, with z along the axis of Vzz. These counts move charge from anions to cations, so they compare only between sites with like neighbours, and to about 0.03 electron. A positive imbalance makes Vzz more positive, but uneven p orbitals, which aren't counted, often outweigh it.", "The gradient at Pt is what is left of large parts that cancel.", "The gradient at Au is less sure than the known error says. Those of linear gold(I) were 11 to 38% too small, and those of square-planar gold(III) up to 1.9 mm/s off, most of all where the measured one is near zero.", "At Hf, Rh and Pt, a coarser mesh of k-points may change the gradient by up to a quarter, or by 0.04 × 10²¹ V/m² where it is small."]}, "run_times": {"this_property": ["r²SCAN single point with electric field gradients (4 atoms, 16,000 k-points): 2.4 min on 4 vCPUs (Intel Xeon).", "r²SCAN single point with electric field gradients on a coarser k-mesh as a check (4 atoms, 6,400 k-points): 2.0 min on 4 vCPUs (Intel Xeon).", "r²SCAN single point (4 atoms, 3,456 k-points): 38 s on 4 vCPUs (AMD EPYC).", "Together these used 20 vCPU-minutes."]}}